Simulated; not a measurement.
{"formula": "GdNi2SiH", "space_group": "Cmcm", "property": "band gap", "method": {"name": "HSE06, without phonons or spin–orbit coupling", "program": "our DFT code", "known_error": "In our tests HSE06 closed several narrow gaps, of up to 0.3 eV, and an optical one of 0.75 eV. A zero can also be false where the real crystal has a lower symmetry."}, "notes": ["The run keeps the crystal's symmetry, so it could miss a gap that needs orbitals or charges to order.", "The remaining notes are on the crystal's structure and ground state.", "r²SCAN can choose the wrong magnetic order in a metal."], "caution": "The crystal's structure or ground state is in some doubt; see the notes after the results.", "values": {"band_gap_eV": 0.0}, "structure": {"cell": {"a": 3.753, "b": 10.21, "c": 6.615}, "sites": [["Gd", "4c", 0, 0.4376, 0.25], ["Ni", "8f", 0, 0.1678, 0.0581], ["Si", "4c", 0, 0.7201, 0.25], ["H", "4a", 0, 0, 0]], "relaxed_in": "r²SCAN", "starting_structure": "a guess, made by putting other elements into another crystal's structure, and relaxing or resizing it with learned potentials"}, "ground_state": {"method": "r²SCAN", "program": "our DFT code", "energy_above_hull_meV_per_atom": 0, "band_gap_eV": 0.0, "magnetic_order": "antiferromagnetic", "kind_of_order_is_decided_in_this_method": false}, "repeats": [{"of": "relaxation and ground state", "report": ["VASP relaxed GdNi₂SiH again in r²SCAN, from our DFT code's structure but with its own starting spins, with VASP's own PAW files and energies of the elements. Our DFT code's values are in brackets.", "It has space group Cmcm, with a = 3.750 Å (3.753 Å), b = 10.217 Å (10.210 Å), c = 6.613 Å (6.615 Å), and no atom shifted by more than 0.002 Å within the cell.", "Formation energy: −0.706 eV per atom (−0.706).", "Volume: 12.67 Å³ per atom (12.67).", "Gap in HSE06: 0.00 eV (0.00).", "Gap in r²SCAN: 0.00 eV (0.00).", "Net moment: 7.10 μB per formula unit (0.00).", "Largest site moment: 6.98 μB (6.98).", "Magnetism: undecided, since the lowest states are too close to rank with confidence. One has opposed spins and no net moment, and the results here are for another, which is ferromagnetic, with a net moment of 7.10 μB per formula unit (μ₀M = 1.307 T). The moments within atomic spheres, whose radii are about 0.4 of each atom's shortest bond and so grow with it, are Gd 6.98, Ni −0.04 μB.", "No state is clearly lower than this one, of those found from nine collinear starts. On the structure relaxed from parallel spins, rougher runs with fewer k-points give the states these energies in meV per Gd, by the share of Gd–Gd pairs that are opposed: none at 3.55 Å, none at 3.75 Å, all at 5.40 Å and all at 5.44 Å, −0.1; parallel, 0; half at 3.55 Å, none at 3.75 Å, half at 5.40 Å and all at 5.44 Å, +0.2; half at 3.55 Å, none at 3.75 Å, half at 5.40 Å and none at 5.44 Å, +0.4; all at 3.55 Å, all at 3.75 Å, half at 5.40 Å and half at 5.44 Å, +3.2. With the full k-points, and relaxed only where that promised a gain, the best other state lies 0.8 meV per Gd lower. That is within these runs' error, and here parallel spins are shown. The list leaves out further states, from +1.5 up."], "run_times": {"this_calculation": ["The learned potential PET-OMat, finite-difference Hessian to precondition DFT's relaxation (10 atoms): 8 s on 4 vCPUs (Intel Xeon)."]}}], "notes_on_the_results": {"notes": ["The remaining notes are on the crystal's structure and ground state.", "The magnetic order is undecided, since the lowest states are too close to rank with confidence."]}, "run_times": {"this_property": ["Our DFT code, HSE06 single point with band energies, 2 runs (20 atoms, 72 k-points, bands at 9 k-points, spin-polarised): 2.3 to 2.6 min each on 16 vCPUs (Intel Xeon).", "Our DFT code, PBEsol+U single point, 2 runs (20 atoms, 18 k-points, spin-polarised): 11 to 12 s each on 4 vCPUs (Intel Xeon).", "Our DFT code, PBEsol+U search for the lowest filling of the orbitals (20 atoms, 18 k-points, spin-polarised, light settings): 46 s on 4 vCPUs (Intel Xeon).", "Together these used 84 vCPU-minutes."]}}